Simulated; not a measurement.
{"formula": "CoNi2Pt", "space_group": "P4/mmm", "property": "orbital make-up of the electronic states", "method": {"name": "r²SCAN, with Löwdin's projections of the states", "program": "our DFT code", "known_error": "In our tests on 61 crystals, our DFT code and VASP agreed within 0.05 eV on a centre and 1 point on a share nine times in ten, but another choice of orbitals often changes a share by 10 to 60% of itself, and typically moves a centre by 0.1 eV, or by 0.3 for an early metal's d and 0.7 for a metal's p."}, "notes": ["Our DFT code projects the states on free atoms' orbitals, made orthogonal by Löwdin's method, and our own script averages over energy, so counts and shares are approximate.", "A shell's centre is the mean energy of the middle 80% of its filled states, over all its element's atoms, and its marks are the means around their 10% and 90% points. Its count includes its share of the bonds, so a formally empty shell has one too.", "Energies are from the Fermi level, and states are counted down to −12 eV. A shell may have gaps between its marks, so its centre is a mean and needn't be a level. Weight in a distant band can pull a mark far out, and the centre too.", "Densities of states are of both spins, and are converged to about 5%, except beside narrow peaks and in dips. Those at the Fermi level are averaged over about 0.1 eV, so beside a steep edge they take in its tail.", "The rest of the states lies in shells that aren't named, such as most elements' outer s, or in no orbital, as between the atoms. Most metals' empty p shells aren't projected on, so their neighbours' counts and shares take in part of that weight.", "These states are calculated without spin–orbit coupling, which would split Pt 5d.", "The remaining notes are on the crystal's structure and ground state.", "r²SCAN puts the magnetic metals Cr, Fe and Co too low in energy beside many of their compounds, so one that has been made can seem unstable, most of all where that element is among its competing phases.", "r²SCAN can give a metal moments that are too large, or that the real one lacks, and can choose the wrong order."], "values": {"filled_shells": {"Co 3d": {"electrons_per_atom": 7.7, "centre_eV": -2.78, "lower_mark_eV": -5.2, "upper_mark_eV": -0.7}, "Ni 3d": {"electrons_per_atom": 8.8, "centre_eV": -2.27, "lower_mark_eV": -4.5, "upper_mark_eV": -0.9}, "Pt 5d": {"electrons_per_atom": 9.0, "centre_eV": -4.12, "lower_mark_eV": -6.0, "upper_mark_eV": -1.3}}, "states_at_the_fermi_level_per_eV_per_atom": 0.9, "mean_states_per_eV_per_atom_in_ranges_from_the_fermi_level": {"−1.5 to 0 eV": 1.38, "−0.3 to 0 eV": 0.88, "0 to 0.3 eV": 0.96, "0 to 1.5 eV": 0.8}, "shares_at_the_fermi_level_percent": {"Ni 3d": 45, "Co 3d": 33, "Pt 5d": 11, "the rest": 11}, "states_at_the_fermi_level_per_eV_per_atom_of_its_element": {"Co 3d": 1.18, "Ni 3d": 0.81, "Pt 5d": 0.41}}, "structure": {"cell": {"a": 3.624, "c": 3.658}, "sites": [["Co", "1a", 0, 0, 0], ["Ni", "2e", 0, 0.5, 0.5], ["Pt", "1c", 0.5, 0.5, 0]], "relaxed_in": "r²SCAN", "starting_structure": "a calculated one from the Alexandria database"}, "ground_state": {"method": "r²SCAN", "program": "our DFT code", "energy_above_hull_meV_per_atom": 14, "magnetic_order": "ferromagnetic"}, "notes_on_the_results": {"notes": ["Within 1.5 eV of the Fermi level the density of states, per eV and atom and averaged over about 0.1 eV, is highest (2.51) at the lower end of that range. Within 1.5 eV of the Fermi level it is lowest (0.32) at the upper end of that range."]}, "run_times": {"this_property": ["Our DFT code, r²SCAN single point with density of states (4 atoms, 10×10×10 k-mesh, 18×18×18 k-mesh for the density of states, spin-polarised): 73 s on 4 vCPUs (AMD EPYC)."]}}